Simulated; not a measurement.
{"series": "Ions by the loss of CO from Rh(CO)3X, in the gas", "what_changes": "the ligand X", "about": "These values are gathered from the members' own records, and the series may have further members that aren't given here. A pair of members is compared in the methods that have both. The methods disagree on it if two put it in opposite orders, each by more than any stated margin, and it's otherwise too close to tell if one is within that margin. Signs are counted likewise. A percentage is null where the mean size is within the margin. Agreement between methods doesn't show that they're right.", "quantities": [{"quantity": "the threshold at 0 K of dissociative ionisation, in eV", "methods_and_checks": ["A threshold is the least energy that an electron has to bring for the parts at rest, with no barrier or resonance calculated, and a negative one means that the step gives out energy. Single points in PySCF, in a triple-zeta basis with diffuse functions (quadruple zeta for CCSD(T)), on ωB97X-D3(BJ) structures, with a shared spin–orbit shift and, unless the value is vertical, zero-point energy. A member may never have been made. Each ion has the lowest form that any start reached. Other isomers weren't searched for, and may lie lower. The check that follows covers only the members that are marked as within it. On 16 measured thresholds of dissociative ionisation (of halomethanes, three hydrides and three carbonyls), ωB97M-V is off by a mean of 0.25 eV (2.1%), which passes the limit of 3% that was set beforehand, as do its trends."], "members": [{"member": "e⁻ + Rh(allyl)(CO)3 → Rh(allyl)(CO)2⁺ + CO + 2 e⁻ (X = allyl, allyl)", "note": "ωB97M-V lies 0.37 eV outside the other functionals' range for this value, so the main value is unsure. In smaller compounds of transition metals where it did so, CCSD(T) usually lay towards the others.", "ωB97M-V": 8.0, "PBE0-D3(BJ)": 8.37, "r²SCAN-D4": 8.69, "B2GP-PLYP-D3(BJ)": 8.76}, {"member": "e⁻ + RhH(CO)3 → RhH(CO)2⁺ + CO + 2 e⁻ (X = H)", "ωB97M-V": 9.26, "PBE0-D3(BJ)": 9.65, "r²SCAN-D4": 9.94, "B2GP-PLYP-D3(BJ)": 9.83, "CCSD(T)": 9.54}, {"member": "e⁻ + RhMe(CO)3 → RhMe(CO)2⁺ + CO + 2 e⁻ (X = Me)", "ωB97M-V": 9.08, "PBE0-D3(BJ)": 9.43, "r²SCAN-D4": 9.68, "B2GP-PLYP-D3(BJ)": 9.62, "CCSD(T)": 9.36}, {"member": "e⁻ + Rh(SiH3)(CO)3 → Rh(SiH3)(CO)2⁺ + CO + 2 e⁻ (X = SiH3, silyl)", "ωB97M-V": 8.98, "PBE0-D3(BJ)": 9.34, "r²SCAN-D4": 9.57, "B2GP-PLYP-D3(BJ)": 9.48, "CCSD(T)": 9.24}, {"member": "e⁻ + RhF(CO)3 → RhF(CO)2⁺ + CO + 2 e⁻ (X = F)", "ωB97M-V": 10.45, "PBE0-D3(BJ)": 10.73, "r²SCAN-D4": 10.91, "B2GP-PLYP-D3(BJ)": 11.03, "CCSD(T)": 10.8}, {"member": "e⁻ + RhCl(CO)3 → RhCl(CO)2⁺ + CO + 2 e⁻ (X = Cl)", "ωB97M-V": 10.45, "PBE0-D3(BJ)": 10.7, "r²SCAN-D4": 10.85, "B2GP-PLYP-D3(BJ)": 10.97, "CCSD(T)": 10.75}, {"member": "e⁻ + RhBr(CO)3 → RhBr(CO)2⁺ + CO + 2 e⁻ (X = Br)", "ωB97M-V": 10.37, "PBE0-D3(BJ)": 10.56, "r²SCAN-D4": 10.63, "B2GP-PLYP-D3(BJ)": 10.88, "CCSD(T)": 10.6}, {"member": "e⁻ + RhI(CO)3 → RhI(CO)2⁺ + CO + 2 e⁻ (X = I)", "ωB97M-V": 10.13, "PBE0-D3(BJ)": 10.28, "r²SCAN-D4": 10.3, "B2GP-PLYP-D3(BJ)": 10.56, "CCSD(T)": 10.23}], "agreement": {"margin": 0.05, "all methods": {"on_each_member's_sign": {"agree": 8, "disagree": 0}, "on_each_pair's_order": {"agree": 27, "disagree": 0, "too_close_to_tell": 1}}, "PBE0-D3(BJ) against ωB97M-V": {"on_each_member's_sign": {"agree": 8, "disagree": 0}, "on_each_pair's_order": {"agree": 27, "disagree": 0, "too_close_to_tell": 1}, "mean_difference": 0.292, "mean_absolute_difference_as_percent_of_the_mean_size": 3.1, "mean_absolute_difference_in_changes_between_members_as_percent_of_their_mean_size": 10.2}, "r²SCAN-D4 against ωB97M-V": {"on_each_member's_sign": {"agree": 8, "disagree": 0}, "on_each_pair's_order": {"agree": 27, "disagree": 0, "too_close_to_tell": 1}, "mean_difference": 0.481, "mean_absolute_difference_as_percent_of_the_mean_size": 5.0, "mean_absolute_difference_in_changes_between_members_as_percent_of_their_mean_size": 22.1}, "B2GP-PLYP-D3(BJ) against ωB97M-V": {"on_each_member's_sign": {"agree": 8, "disagree": 0}, "on_each_pair's_order": {"agree": 27, "disagree": 0, "too_close_to_tell": 1}, "mean_difference": 0.551, "mean_absolute_difference_as_percent_of_the_mean_size": 5.7, "mean_absolute_difference_in_changes_between_members_as_percent_of_their_mean_size": 10.0}, "CCSD(T) against ωB97M-V": {"on_each_member's_sign": {"agree": 7, "disagree": 0}, "on_each_pair's_order": {"agree": 20, "disagree": 0, "too_close_to_tell": 1}, "mean_difference": 0.257, "mean_absolute_difference_as_percent_of_the_mean_size": 2.6, "mean_absolute_difference_in_changes_between_members_as_percent_of_their_mean_size": 11.0}}}, {"quantity": "the threshold at 0 K of dissociative attachment, with the electron on what remains, in eV", "methods_and_checks": ["A threshold is the least energy that an electron has to bring for the parts at rest, with no barrier or resonance calculated, and a negative one means that the step gives out energy. Single points in PySCF, in a triple-zeta basis with diffuse functions (quadruple zeta for CCSD(T)), on ωB97X-D3(BJ) structures, with a shared spin–orbit shift and, unless the value is vertical, zero-point energy. A member may never have been made. Each ion has the lowest form that any start reached. Other isomers weren't searched for, and may lie lower. Thresholds of attachment aren't checked against measurements."], "members": [{"member": "e⁻ + Rh(allyl)(CO)3 → Rh(allyl)(CO)2⁻ + CO (X = allyl, allyl)", "ωB97M-V": 0.03, "PBE0-D3(BJ)": 0.05, "r²SCAN-D4": 0.02, "B2GP-PLYP-D3(BJ)": 0.16}, {"member": "e⁻ + RhH(CO)3 → RhH(CO)2⁻ + CO (X = H)", "ωB97M-V": 0.32, "PBE0-D3(BJ)": 0.33, "r²SCAN-D4": 0.22, "B2GP-PLYP-D3(BJ)": 0.19, "CCSD(T)": 0.19}, {"member": "e⁻ + RhMe(CO)3 → RhMe(CO)2⁻ + CO (X = Me)", "ωB97M-V": 0.18, "PBE0-D3(BJ)": 0.2, "r²SCAN-D4": 0.11, "B2GP-PLYP-D3(BJ)": 0.05, "CCSD(T)": 0.06}, {"member": "e⁻ + Rh(SiH3)(CO)3 → Rh(SiH3)(CO)2⁻ + CO (X = SiH3, silyl)", "ωB97M-V": -0.24, "PBE0-D3(BJ)": -0.22, "r²SCAN-D4": -0.28, "B2GP-PLYP-D3(BJ)": -0.23, "CCSD(T)": -0.29}, {"member": "e⁻ + RhF(CO)3 → RhF(CO)2⁻ + CO (X = F)", "ωB97M-V": -0.67, "PBE0-D3(BJ)": -0.69, "r²SCAN-D4": -0.78, "B2GP-PLYP-D3(BJ)": -0.93, "CCSD(T)": -0.79}, {"member": "e⁻ + RhCl(CO)3 → RhCl(CO)2⁻ + CO (X = Cl)", "ωB97M-V": -0.89, "PBE0-D3(BJ)": -0.86, "r²SCAN-D4": -0.95, "B2GP-PLYP-D3(BJ)": -1.05, "CCSD(T)": -0.97}, {"member": "e⁻ + RhBr(CO)3 → RhBr(CO)2⁻ + CO (X = Br)", "ωB97M-V": -0.92, "PBE0-D3(BJ)": -0.87, "r²SCAN-D4": -0.95, "B2GP-PLYP-D3(BJ)": -1.05, "CCSD(T)": -0.99}, {"member": "e⁻ + RhI(CO)3 → RhI(CO)2⁻ + CO (X = I)", "ωB97M-V": -0.96, "PBE0-D3(BJ)": -0.88, "r²SCAN-D4": -0.95, "B2GP-PLYP-D3(BJ)": -1.02, "CCSD(T)": -1.01}], "agreement": {"margin": 0.05, "all methods": {"on_each_member's_sign": {"agree": 6, "disagree": 0, "too_close_to_tell": 2}, "on_each_pair's_order": {"agree": 23, "disagree": 1, "too_close_to_tell": 4}}, "PBE0-D3(BJ) against ωB97M-V": {"on_each_member's_sign": {"agree": 7, "disagree": 0, "too_close_to_tell": 1}, "on_each_pair's_order": {"agree": 25, "disagree": 0, "too_close_to_tell": 3}, "mean_difference": 0.0263, "mean_absolute_difference_as_percent_of_the_mean_size": 5.9, "mean_absolute_difference_in_changes_between_members_as_percent_of_their_mean_size": 5.3}, "r²SCAN-D4 against ωB97M-V": {"on_each_member's_sign": {"agree": 7, "disagree": 0, "too_close_to_tell": 1}, "on_each_pair's_order": {"agree": 25, "disagree": 0, "too_close_to_tell": 3}, "mean_difference": -0.0512, "mean_absolute_difference_as_percent_of_the_mean_size": 10.2, "mean_absolute_difference_in_changes_between_members_as_percent_of_their_mean_size": 8.1}, "B2GP-PLYP-D3(BJ) against ωB97M-V": {"on_each_member's_sign": {"agree": 6, "disagree": 0, "too_close_to_tell": 2}, "on_each_pair's_order": {"agree": 23, "disagree": 1, "too_close_to_tell": 4}, "mean_difference": -0.0913, "mean_absolute_difference_as_percent_of_the_mean_size": 24.0, "mean_absolute_difference_in_changes_between_members_as_percent_of_their_mean_size": 21.5}, "CCSD(T) against ωB97M-V": {"on_each_member's_sign": {"agree": 7, "disagree": 0}, "on_each_pair's_order": {"agree": 18, "disagree": 0, "too_close_to_tell": 3}, "mean_difference": -0.0886, "mean_absolute_difference_as_percent_of_the_mean_size": 14.8, "mean_absolute_difference_in_changes_between_members_as_percent_of_their_mean_size": 6.4}}}]}